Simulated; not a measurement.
{"formula": "BaAgSb", "space_group": "P-6m2", "property": "relaxed structure and formation energy", "method": {"name": "r²SCAN+rVV10", "program": "dft"}, "notes": ["A learned potential took the relaxation's first steps, and DFT finished it. No distortion of lower symmetry was looked for, except any that an order of spins or orbitals brings, so the crystal may be unstable against one.", "The hull is built from a list of measured and predicted phases of these elements, in the same method. Most of those were relaxed by a learned potential and then loosely by DFT, which in a few left the potential's cell as it was.", "In our tests the cohesive energies of 22 transition metals missed by 0.4 eV per atom on average, and a compound carries its elements' errors in proportion.", "The formation energy is relative to bcc Ba, fcc Ag and rhombohedral Sb."], "caution": "Some of these results are doubtful; see the notes after them.", "structure": {"cell": {"a": 4.793, "c": 4.74}, "sites": [["Ba", "1a", 0, 0, 0], ["Ag", "1d", "1/3", "2/3", 0.5], ["Sb", "1f", "2/3", "1/3", 0.5]], "relaxed_in": "r²SCAN+rVV10", "before_relaxation": {"source": "a calculated one from the Alexandria database", "space_group": "P-6m2", "cell": {"a": 4.851, "c": 4.822}, "sites": [["Ba", "1a", 0, 0, 0], ["Ag", "1d", "1/3", "2/3", 0.5], ["Sb", "1f", "2/3", "1/3", 0.5]]}}, "values": {"formation_energy_eV_per_atom": -0.893, "energy_above_hull_meV_per_atom": 33, "cohesive_energy_eV_per_atom": 3.62, "band_gap_eV": 0.09, "gap_is_direct": false, "least_direct_gap_eV": 1.06, "density_g_per_cm3": 6.46, "volume_Å3_per_atom": 31.44, "magnetic_order": "none", "formation_energy_with_spin_orbit_eV_per_atom": -0.893, "band_gap_with_spin_orbit_eV": 0.0, "states_at_fermi_level_with_spin_orbit_per_eV_per_atom": null, "dimensions_of_bonding": 3, "is_polar": false, "nearest_neighbours_Å": {"Ag–Sb": 2.77, "Ba–Ag": 3.64}, "neighbours": {"Ba": "6 Ag at 3.64 Å and 6 Sb at 3.64 Å", "Ag": "3 Sb at 2.77 Å and 6 Ba at 3.64 Å", "Sb": "3 Ag at 2.77 Å and 6 Ba at 3.64 Å"}, "lowest_mixture_of_other_formulas": [{"formula": "Ba5Sb4", "space_group": "Cmce", "share_of_atoms": 0.5, "formation_energy_eV_per_atom": -1.316, "structure_is_from": "the Materials Project"}, {"formula": "BaAg2Sb2", "space_group": "C2/m", "share_of_atoms": 0.278, "formation_energy_eV_per_atom": -0.583, "structure_is_from": "our own calculations"}, {"formula": "Ag", "share_of_atoms": 0.222}], "energy_above_that_mixture_meV_per_atom": -73}, "measured": ["Measured on BaAgSb (P63/mmc): volume 30.99 Å³/atom (diffraction)."], "notes_on_the_results": {"notes": ["The values with spin–orbit coupling rest on a further run, with no atom moved. All the others leave it out. The states vary steeply with energy near the Fermi level, so their average can be far from the density at that level itself.", "With a gap as narrow as this crystal's, r²SCAN+rVV10 can put the wrong valley lowest, as it does in Ge.", "The crystal lies 33 meV per atom above another structure of this formula, one from the Materials Project in space group P6_3/mmc. That structure has a formation energy of −0.925 eV per atom and 31.1 Å³ per atom, and is listed with 6 atoms in its primitive cell. On its own mesh of k-points, that structure's gap is 0.2 eV in r²SCAN+rVV10 (a full calculation, which looks between those k-points, may find it up to 1 eV narrower, or closed).", "No lower state came from starting with parallel spins.", "The band gap is indirect, from A to L. The least direct gap lies at Γ.", "With spin–orbit coupling it has no gap, as the valence and conduction bands overlap by at least 0.04 eV.", "In r²SCAN+rVV10, a gap as narrow as this crystal's is often half the real one, or less."], "on_the_method": {"known_error": "On compounds with a large volume per atom in our tests, it missed measured formation enthalpies by 0.06 eV per atom and volumes by 1.7% on average. Its competing phases and elements may have used any of our builds. Put on one zero, their energies agreed within 0.13 meV per atom in nine of ten, but about one magnetic run in fifty ended in another state."}}, "run_times": {"relaxation_and_ground_state": ["The learned potential PET-MAD, first guess at the structure, which DFT may not use (3 atoms): 15 s on 4 vCPUs (AMD EPYC).", "r²SCAN+rVV10 single point, 5 runs (3 atoms): from 6 s (7×7×7 k-mesh) to 10 s (8×8×8 k-mesh, spin-polarised, light settings) on 4 vCPUs (AMD EPYC), summing to 40 s.", "r²SCAN+rVV10 relaxation, 2 runs (3 atoms): 9 s (6×6×6 k-mesh, 4 steps) and 9 s (8×8×8 k-mesh, 2 steps) on 4 vCPUs (AMD EPYC).", "r²SCAN+rVV10 relaxation (3 atoms, 14×14×14 k-mesh, 4 steps): 12 s on 16 vCPUs (AMD EPYC).", "r²SCAN+rVV10 single point with band energies, 2 runs (3 atoms, 576 k-points): 8 s (bands at 11 k-points) and 13 s (bands at 200 k-points) on 4 vCPUs (AMD EPYC).", "r²SCAN+rVV10+SOC single point with band energies (3 atoms, 7×7×7 k-mesh, bands at 10 k-points): 11 s on 4 vCPUs (AMD EPYC).", "r²SCAN+rVV10+SOC single point with density of states (3 atoms, 12×12×12 k-mesh): 11 s on 16 vCPUs (AMD EPYC).", "Together these used 13 vCPU-minutes."]}}